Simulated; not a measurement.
{"formula": "PdIr2F9", "space_group": "P321", "property": "lattice thermal conductivity", "of": {"temperature_K": 300}, "method": {"name": "the phonons' Boltzmann equation with three-phonon, four-phonon and isotope scattering but none by electrons or spins, and wave-like tunnelling between branches, on forces from r²SCAN", "program": "The DFT code, phono3py 4.13 and FourPhonon 1.3, with our own scripts for the force constants", "known_error": "In our test on six metals, against the lattice's part in published calculations that have the electrons' scattering, three came within 15% and three were about 2 to 4 times too high, and four carbides and nitrides that we checked for their high values were 4 to 9 times too high."}, "notes": ["The crystal is taken as perfectly ordered, and any mixing of its elements on one kind of site, as in a solid solution, would usually lower the conductivity, and greatly if their masses differ widely.", "The conductivity is a mean over directions, for the perfect lattice as it is at 0 K, whether or not that survives to this temperature.", "The force constants were fitted to the forces in 118 randomly displaced supercells, without the long-range forces of Born charges, which need a gap.", "The forces are those of the ferromagnetic state that was calculated, at 0 K. Heat that the spins carry is left out, and so is their scattering of phonons. That scattering would lower the lattice's part, above all where the spins are disordered.", "In r²SCAN the crystal has no gap, or one of under 0.1 eV. Heat that electrons carry, which is most of a good metal's, is left out, and so is their scattering of phonons. In our test, InAs, InSb and black phosphorus, whose calculated gaps are under 0.1 eV, came within 13% of their measured conductivities. Cu, TiC and θ-TaN came within 15% of the lattice's part in published calculations that have that scattering, but W was 4 times as high. Al was about 2 to 3.5 times as high as published even without it. TiN, HfN, TaC and NbC, which were checked for their high values, were 4 to 9 times as high as published lattice parts.", "The strongest bonds set the cubic forces' share, which says little of a loosely held atom.", "The carriers' medians are weighted by the heat that each mode carries, and that of the free path needn't be the product of the other two. These medians follow whichever modes still carry the heat, so more scattering can raise them.", "Branches are counted from the lowest at each wavevector.", "The phonons' mesh has 847 wavevectors, and a listed mode's share of the heat is that of all its equivalent wavevectors together. The modes nearest Γ also stand for the longer waves that the mesh misses, so their shares, and those of the lowest frequencies, depend on the mesh.", "Tunnelling between branches is in the conductivity, and is left out of the shares of the heat and of the medians.", "An element's sites are numbered in the order in which the structure lists them.", "The heat capacity and the diffusivity too are the vibrations' alone.", "The supercells' electrons are smeared by 0.2 eV, which weakens any anomaly that comes from the Fermi surface.", "Wavevectors q are in the reciprocal axes of the conventional cell.", "The values leave out spin–orbit coupling.", "The remaining notes are on the crystal's structure and ground state.", "Without a U, r²SCAN can turn an insulating oxide or halide with moments into a metal.", "The magnetic orders were compared without spin–orbit coupling, which is strong on Ir, and can change which is lowest.", "r²SCAN can give a metal moments that are too large, or that the real one lacks, and can choose the wrong order."], "caution": "Some of these results are doubtful; see the notes after them.", "structure": {"cell": {"a": 5.054, "c": 7.383}, "sites": [["Pd", "1a", 0, 0, 0], ["Ir", "2d", "1/3", "2/3", 0.3462], ["F", "3f", 0.6547, 0, 0.5], ["F", "6g", 0.0353, 0.3502, 0.1912]], "relaxed_in": "r²SCAN", "starting_structure": "a calculated one, made by putting other elements into a structure from the Materials Project or the Crystallography Open Database and relaxing it with the learned potential PET-OMat"}, "values": {"conductivity_W_per_m_K": 3.9, "conductivity_by_axis_W_per_m_K": {"a": 3.1, "b": 3.1, "c": 5.5}, "isotopically_pure_conductivity_W_per_m_K": 3.9, "conductivity_in_100_nm_grains_W_per_m_K": 2.8, "conductivity_by_axis_within_one_100_nm_grain_W_per_m_K": {"a": 2.3, "b": 2.3, "c": 3.9}, "frequency_below_which_heat_is_carried_in_100_nm_grains_cm-1": {"50%": 46, "90%": 89}, "percent_of_heat_by_the_lowest_three_branches_in_100_nm_grains": 83, "lattice_thermal_diffusivity_mm2_per_s": 1.5, "isochoric_heat_capacity_MJ_per_m3_K": 2.54, "heat_carriers": {"median_free_path_nm": 29, "median_speed_km_per_s": 2.4, "median_lifetime_ps": 11, "percent_of_heat_capacity_that_carries_half_the_heat": 1.0}, "frequency_below_which_heat_is_carried_cm-1": {"50%": 36, "90%": 79}, "percent_of_heat_by_frequency_cm-1": {"0 to 20": 17, "20 to 40": 40, "40 to 60": 23, "60 to 80": 11, "80 to 100": 5, "100 to 120": 2, "over 120": 3}, "percent_of_heat_by_branch": {"1": 33, "2": 34, "3": 21, "4": 3, "5": 3, "6": 1, "7 to 36": 5}, "modes_that_carry_the_most_heat": [{"branch": 2, "at": "q = (1/11, 0, 0)", "equivalent_wavevectors": 6, "frequency_cm-1": 14, "speed_km_per_s": 3.1, "lifetime_ps": 62, "percent_of_heat": 5.4}, {"branch": 3, "at": "q = (1/11, 0, 0)", "equivalent_wavevectors": 6, "frequency_cm-1": 23, "speed_km_per_s": 4.0, "lifetime_ps": 28, "percent_of_heat": 4.2}, {"branch": 1, "at": "q = (1/11, 0, 0)", "equivalent_wavevectors": 6, "frequency_cm-1": 13, "speed_km_per_s": 2.6, "lifetime_ps": 61, "percent_of_heat": 3.8}, {"branch": 1, "at": "q = (1/11, 1/11, 1/7)", "equivalent_wavevectors": 12, "frequency_cm-1": 23, "speed_km_per_s": 2.9, "lifetime_ps": 30, "percent_of_heat": 3.1}, {"branch": 2, "at": "q = (1/11, 1/11, 1/7)", "equivalent_wavevectors": 12, "frequency_cm-1": 24, "speed_km_per_s": 3.0, "lifetime_ps": 25, "percent_of_heat": 2.9}, {"branch": 2, "at": "q = (0, 1/11, 1/7)", "equivalent_wavevectors": 6, "frequency_cm-1": 15, "speed_km_per_s": 2.4, "lifetime_ps": 62, "percent_of_heat": 2.7}, {"branch": 3, "at": "q = (0, 0, 1/7)", "equivalent_wavevectors": 2, "frequency_cm-1": 24, "speed_km_per_s": 3.7, "lifetime_ps": 46, "percent_of_heat": 2.0}, {"branch": 1, "at": "q = (1/11, 0, 1/7)", "equivalent_wavevectors": 6, "frequency_cm-1": 13, "speed_km_per_s": 1.9, "lifetime_ps": 66, "percent_of_heat": 1.9}], "heat_capacity_weighted_anharmonic_linewidth_percent_of_frequency": 4.3, "cubic_forces_at_classical_thermal_displacements_percent_of_harmonic": 18, "four_phonon_percent_of_heat_carrying_phonons_scattering": 14, "tunnelling_percent_of_conductivity": 8}, "ground_state": {"method": "r²SCAN", "program": "dft", "energy_above_hull_meV_per_atom": 45, "magnetic_order": "ferromagnetic"}, "notes_on_the_results": {"notes": ["The conductivity would be 16% higher without four-phonon scattering, and unchanged in the relaxation-time approximation.", "Our own correction for the longest sound waves, which phono3py's mesh samples poorly, gives 11% of the conductivity.", "The grains' walls are taken to scatter every phonon. The conductivity in grains includes 0.34 W/(m K) of tunnelling, which was calculated again with the walls' scattering added to the modes' widths. The values by axis within one grain include tunnelling.", "Tunnelling isn't calculated again for the mean values without four-phonon scattering and with one isotope of each element, but is held at 0.33 W/(m K).", "By the fitted force constants, the lowest optical mode at Γ is 93 cm⁻¹, moving the atoms mostly perpendicular to c, with 62% of its kinetic energy on F (59% on F2), 26% on Ir and 12% on Pd; and the lowest mode of the waves that double the cell, at A, is 45 cm⁻¹, moving the atoms mostly perpendicular to c, with 48% of its kinetic energy on Ir, 41% on F (37% on F2) and 11% on Pd. A mode can be low because its atoms are heavy, so these shares needn't show which atom is held most loosely.", "At 300 K its phonons are strongly damped. Heat then also shifts their frequencies, which is left out, and can change the value by a third or more.", "A separate calculation of its harmonic spectrum, by frozen waves, found no imaginary mode at its own wavevectors.", "The remaining notes are on the crystal's structure and ground state.", "The Pd ions lie on a symmetry axis and, by a rough count from the net moment, may have their d level partly filled. Uniform strains that split it led to no clearly lower state, but no run started from a Jahn–Teller distortion that alternates from ion to ion. So r²SCAN could have missed a gap that needs such a distortion, or an order of the orbitals or charges.", "The ground state's Fermi level lies about 0.3 eV below a gap of about 0.6 eV, with 1 hole between them for every 12 atoms.", "Spin–orbit coupling takes the ground state's density of states at the Fermi level from 0.36 to 0.46 per eV per atom."]}, "run_times": {"this_property": ["Drawing of randomly displaced supercells: 2 s on 4 vCPUs (AMD EPYC).", "r²SCAN single point, 122 runs (spin-polarised): from 28 s (36 atoms, 3×3×3 k-mesh) to 2.4 min (60 atoms, 48 k-points) on 16 vCPUs, summing to 2.1 h.", "phono3py and FourPhonon, phonon Boltzmann transport with three-phonon scattering and randomly sampled four-phonon processes, after a fit of force constants to given forces (12 atoms, 847 three-phonon q-points): 5.7 min on 16 vCPUs (AMD EPYC).", "Together these used 34 vCPU-hours."]}}